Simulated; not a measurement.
{"formula": "ThMgHg", "space_group": "P-62m", "property": "Bader charges", "method": {"name": "r²SCAN, with Bader's analysis of the density", "program": "our DFT code", "known_error": "In our tests on over 100 crystals, our DFT code's and VASP's mean charges of an element differed by 0.01 e in the median, and by about 0.3 e at most, in perchlorates, where our DFT code's match a calculation with all the electrons."}, "notes": ["Sites are numbered by element in the order of the structure's list, and are given only where an element's atoms differ by 0.05 e or more.", "A Bader charge is not an oxidation state: in a salt it's usually smaller, and in an alloy it also counts how the atoms share the space.", "Our own script averages the atoms' charges, and gives any maximum of the density on a bond between two like atoms of a non-metal or metalloid to those atoms.", "Electrons between the atoms, as in an electride, count as an atom's unless the density has a maximum there.", "The values leave out spin–orbit coupling."], "values": {"mean_charges_e": {"Th": 1.39, "Mg": 1.37, "Hg": -2.76}, "charges_of_unlike_sites_e": {"Hg1": -3.04, "Hg2": -2.61}, "mean_basin_volumes_Å3": {"Th": 27.7, "Mg": 8.3, "Hg": 41.2}}, "structure": {"cell": {"a": 7.552, "c": 4.691}, "sites": [["Th", "3f", 0.4242, 0, 0], ["Mg", "3g", 0.7599, 0, 0.5], ["Hg", "1a", 0, 0, 0], ["Hg", "2d", "1/3", "2/3", 0.5]], "relaxed_in": "r²SCAN", "starting_structure": "a calculated one from the Open Quantum Materials Database"}, "ground_state": {"method": "r²SCAN", "program": "our DFT code", "energy_above_hull_meV_per_atom": 0, "magnetic_order": "none"}, "run_times": {"this_property": ["Our DFT code, r²SCAN single point with Bader charges (9 atoms, 539 k-points): 52 s on 4 vCPUs (Intel Xeon)."]}}